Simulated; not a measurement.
{"formula": "MnCoAl2", "space_group": "P4/mmm", "property": "magnetic ground state among collinear orders", "method": {"name": "r²SCAN", "program": "dft", "known_error": "On metals of V to Ni other than oxides and halides in our tests, it told rightly whether a magnet has a net moment or is an antiferromagnet in 82 of 96, made strong magnets' net moments 14% too large on average, and gave moments to 13 of 22 that have no magnetic order."}, "notes": ["The moments are spins alone, and a site's is that within a sphere whose radius is about 0.4 of its atom's shortest bond.", "Moments that are too large can reverse the polarisation's sign, as they do in iron.", "r²SCAN puts the magnetic metals Cr, Fe and Co too low in energy beside many of their compounds, so one that has been made can seem unstable, most of all where that element is among its competing phases.", "In our tests r²SCAN made most magnetic metals' net moments too large, a few by over half. A weak moment can be several times too large, and even a large one may not be real."], "caution": "Some of these results are doubtful; see the notes after them.", "values": {"magnetic_order": "ferrimagnetic", "kind_of_order_is_decided_in_this_method": true, "net_moment_μB_per_formula_unit": 2.54, "magnetisation_T": 0.6, "site_moments_μB": {"Mn": 2.9, "Co": -0.27, "Al": -0.04}, "spin_polarisation_at_fermi_level_percent": -10, "list_of_orders": [{"order": "parallel spins on Mn with Co opposed", "energy_meV_per_magnetic_atom": 0}, {"order": "spins opposed in none of the Mn–Mn pairs at 2.80 Å, none at 3.96 Å and half at 6.31 Å", "energy_meV_per_magnetic_atom": 33}, {"order": "spins opposed in none of the Mn–Mn pairs at 2.80 Å, none at 3.96 Å and all at 6.31 Å", "energy_meV_per_magnetic_atom": 63}, {"order": "spins opposed in all of the Mn–Mn pairs at 2.80 Å, none at 3.96 Å and none at 6.31 Å", "energy_meV_per_magnetic_atom": 98}]}, "structure": {"cell": {"a": 2.801, "c": 6.32}, "sites": [["Mn", "1a", 0, 0, 0], ["Co", "1b", 0, 0, 0.5], ["Al", "2h", 0.5, 0.5, 0.2737]], "relaxed_in": "r²SCAN", "starting_structure": "a calculated one from the Materials Project"}, "ground_state": {"method": "r²SCAN", "program": "dft", "energy_above_hull_meV_per_atom": 20}, "notes_on_the_results": {"notes": ["By their coarse meshes of k-points, the list's energies can be several meV off.", "The polarisation is averaged over about 0.1 eV, and is negative since it favours the minority spin.", "Learned potentials relaxed some other structures of this formula and put them higher, and DFT didn't calculate them, so one may still be lower.", "This is the lowest state found from nine collinear starts. The list's distances and energies, per Mn, are from rougher runs with fewer k-points, on the structure relaxed from parallel spins. With the two compared states relaxed and with the full k-points, the best other state of short period whose large spins aren't parallel lies 58 meV per Mn higher. An order that turns over less often, as with two layers up and two down, lies closer to parallel spins, at +26 meV per Mn with the full k-points, but isn't counted as the best other state. The list leaves out further states, from +152 up."]}}